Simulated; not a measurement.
{"formula": "GdYO2(OH)2", "space_group": "Pm", "property": "magnetic ground state among collinear orders", "method": {"name": "r²SCAN", "program": "dft", "known_error": "On compounds whose moments are Gd's in our tests, it told rightly whether a magnet has a net moment or is an antiferromagnet in 74 of 88, and gave a net moment to 14 of the 68 antiferromagnets. Its competing phases and elements may have used any of our builds. Put on one zero, their energies agreed within 0.13 meV per atom in nine of ten, but about one magnetic run in fifty ended in another state."}, "notes": ["The moments are spins alone, and a site's is that within a sphere whose radius is about 0.4 of its atom's shortest bond.", "The gap in r²SCAN is typically 20 to 30% too narrow, by our tests."], "caution": "Some of these results are doubtful; see the notes after them.", "structure": {"cell": {"a": 4.323, "b": 3.674, "c": 6.025, "beta": 108.84}, "sites": [["Gd", "1a", 0, 0, 0], ["Y", "1b", 0.3354, 0.5, 0.621], ["O", "1a", 0.4221, 0, 0.3767], ["O", "1a", 0.4301, 0, 0.8554], ["O", "1b", 0.8997, 0.5, 0.7577], ["O", "1b", 0.9186, 0.5, 0.2537], ["H", "1a", 0.6519, 0, 0.3964], ["H", "1b", 0.6922, 0.5, 0.2444]], "relaxed_in": "r²SCAN", "starting_structure": "a calculated one from the Open Quantum Materials Database"}, "values": {"magnetic_order": "antiferromagnetic", "kind_of_order_is_decided_in_this_method": true, "net_moment_μB_per_formula_unit": 0.0, "site_moments_μB": {"Gd": [6.86, -6.86]}, "list_of_orders": [{"order": "the ground state's order (spins opposed in all of the Gd–Gd pairs at 3.67 Å, all at 4.32 Å and all at 6.03 Å)", "energy_meV_per_magnetic_atom": -1.2}, {"order": "spins opposed in all of the Gd–Gd pairs at 3.67 Å, all at 4.32 Å and none at 6.03 Å", "energy_meV_per_magnetic_atom": -1.2}, {"order": "spins opposed in all of the Gd–Gd pairs at 3.67 Å, none at 4.32 Å and none at 6.03 Å", "energy_meV_per_magnetic_atom": -1.0}, {"order": "spins opposed in all of the Gd–Gd pairs at 3.67 Å, none at 4.32 Å and all at 6.03 Å", "energy_meV_per_magnetic_atom": -1.0}, {"order": "parallel spins", "energy_meV_per_magnetic_atom": 0}]}, "ground_state": {"method": "r²SCAN", "program": "dft", "energy_above_hull_meV_per_atom": 1}, "notes_on_the_results": {"notes": ["By their coarse meshes of k-points, the list's energies can be several meV off.", "Spins are opposed in all of the Gd–Gd pairs at 3.67 Å and in all at 4.32 Å. The spins form alternating (1 1 −1) layers, 2.7 Å apart.", "This is the lowest state found from nine collinear starts. The list's distances and energies, per Gd, are from rougher runs with fewer k-points, on the structure relaxed from parallel spins. With the full k-points, and relaxed only where that promised a gain, this state lies 1.2 meV per Gd below parallel spins. Relaxing this order promised next to no gain, so its structure is the one to which the parallel start relaxed. The list leaves out further states, from −0.7 up."]}}